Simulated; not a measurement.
{"formula": "Ba2IrO4", "space_group": "I4/mmm", "property": "phonon-limited electrical resistivity", "method": {"name": "An attempt at harmonic phonons and their coupling to the electrons by linear response in r²SCAN, without spin–orbit coupling", "program": "dft", "known_error": "In our tests, several metals that have been made had an imaginary phonon in PBEsol, and of the 48 that didn't, three had one in r²SCAN."}, "notes": ["The run wasn't on the structure given, but on the one to which it relaxes again in r²SCAN without moments.", "The remaining notes are on the crystal's structure and ground state.", "Without a U, r²SCAN can turn an insulating oxide or halide with moments into a metal.", "The magnetic orders were compared without spin–orbit coupling, which is strong on Ir, and can change which is lowest.", "r²SCAN can give a metal moments that are too large, or that the real one lacks, and can choose the wrong order."], "caution": "The crystal's structure or ground state is in some doubt; see the notes after the results.", "structure": {"cell": {"a": 4.011, "c": 13.372}, "sites": [["Ba", "4e", 0, 0, 0.3546], ["Ir", "2a", 0, 0, 0], ["O", "4c", 0, 0.5, 0], ["O", "4e", 0, 0, 0.1544]], "relaxed_in": "r²SCAN", "starting_structure": "a calculated one from the Materials Project"}, "values": {"resistivity_300K_microohm_cm": null}, "ground_state": {"method": "r²SCAN", "program": "dft", "energy_above_hull_meV_per_atom": 14, "magnetic_order": "ferromagnetic", "kind_of_order_is_decided_in_this_method": false}, "notes_on_the_results": {"notes": ["No value is given. The ground state has moments, which a run in PBEsol didn't keep, and this calculation is of the crystal without them.", "In r²SCAN it has an imaginary harmonic phonon, of 3.2i meV at q = (0.5, 0.5, 0) in the reciprocal axes of the cell that is given, but the energy's curvature along that mode is only −0.04 eV/Å². That is small enough to be an error of the meshes or the functional. In that phonon, O has 100% of the atoms' mean square displacement. That displacement is 100% in the plane of a and b. Of the mean square motion between O and its nearest neighbours (Ir), nearly all is across the bonds. The run stops at the first phonon past about 2.5i meV, so any that it hadn't reached may be more strongly imaginary. There were 2 runs, in which the phonons' mesh, the k-points and the Fermi surface's mesh stood for supercells of the following widths. At 11, 34 and 91 Å, a calculated phonon was imaginary, at 2.0i meV. At 11, 45 and 91 Å, a calculated phonon was imaginary, at 3.2i meV.", "The remaining notes are on the crystal's structure and ground state.", "The magnetic order is undecided, since the lowest states are too close to rank with confidence.", "Spin–orbit coupling takes the ground state's largest spin moment from 0.41 to 0.21 μB."]}, "run_times": {"this_property": ["r²SCAN single point, 2 runs (7 atoms): 6 s (100 k-points) and 10 s (800 k-points) on 4 vCPUs (AMD EPYC).", "r²SCAN relaxation (7 atoms, 400 k-points, 5 steps): 9 s on 4 vCPUs (AMD EPYC).", "r²SCAN DFPT electron–phonon coupling with its ground state, Boltzmann resistivity and Eliashberg equations, stopped early after an imaginary phonon, 2 runs (7 atoms, 16-point q-mesh): 19 min (432 k-points) and 38 min (1,024 k-points) on 60 vCPUs (Intel Xeon).", "Together these used 57 vCPU-hours."]}}